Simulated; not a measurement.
{"formula": "CoMnAlO4", "space_group": "P4_122", "property": "electric field gradients and quadrupole couplings", "method": {"name": "r²SCAN+U (U = 2.3 eV on Co and 1.7 eV on Mn)", "program": "dft", "known_error": "In our tests on 74 crystals, none a known magnet or with a U, 83 quadrupole couplings lay typically 10% from the measured ones, but small ones can be far off, and in four salts with nearly degenerate d orbitals Fe's Mössbauer splittings were mostly 1.6 to 3 times too large."}, "notes": ["The gradients are for atoms at rest. Vzz is the tensor's principal value of largest size. A coupling is the size of eQVzz/h, for the isotope's tabulated quadrupole moment Q (Stone, IAEA, INDC(NDS)-0833, 2021). A site's number counts its element's sites in the structure's order.", "The gradients are those of the magnetic state, whose order, uneven filling of the orbitals or slight distortion can give a site a gradient or an asymmetry that the structure's symmetry forbids. Where it makes a site's atoms differ, the largest is given. An NQR line leaves out the hyperfine field of that order, which would split it.", "The remaining notes are on the crystal's structure and ground state.", "In our tests on oxides, the gap in r²SCAN with a U missed measured ones by 0.5 eV on average, and was about as often too wide as too narrow.", "r²SCAN+U can choose the wrong magnetic order, or give one to a crystal that really has none."], "caution": "Some of these results are doubtful; see the notes after them.", "structure": {"cell": {"a": 5.731, "c": 8.635}, "sites": [["Co", "4c", 0.2484, 0.2484, 0.375], ["Mn", "4a", 0, 0.2575, 0], ["Al", "4b", 0.5, 0.2561, 0], ["O", "8d", 0.0379, 0.2567, 0.749], ["O", "8d", 0.2587, 0.4819, 0.9788]], "relaxed_in": "r²SCAN+U (U = 2.3 eV on Co and 1.7 eV on Mn)", "starting_structure": "a calculated one from the Open Quantum Materials Database"}, "values": {"sites": {"Co": {"Vzz_1e21_V_per_m2": -1.52, "asymmetry": 0.44, "isotope": "59Co", "quadrupole_coupling_size_MHz": 15.5, "highest_NQR_line_MHz": 3.25}, "Mn": {"Vzz_1e21_V_per_m2": -4.89, "asymmetry": 0.88, "isotope": "55Mn", "quadrupole_coupling_size_MHz": 39.0, "highest_NQR_line_MHz": 10.5}, "Al": {"Vzz_1e21_V_per_m2": 1.79, "asymmetry": 0.41, "Vzz_axis": "towards a neighbouring O", "isotope": "27Al", "quadrupole_coupling_size_MHz": 6.34, "highest_NQR_line_MHz": 1.84}, "O1": {"Vzz_1e21_V_per_m2": 3.57, "asymmetry": 1.0, "isotope": "17O", "quadrupole_coupling_size_MHz": 2.21, "highest_NQR_line_MHz": 0.585}, "O2": {"Vzz_1e21_V_per_m2": -2.37, "asymmetry": 0.76, "isotope": "17O", "quadrupole_coupling_size_MHz": 1.47, "highest_NQR_line_MHz": 0.403}}}, "ground_state": {"method": "r²SCAN+U", "program": "dft", "energy_above_hull_meV_per_atom": 16, "magnetic_order": "ferrimagnetic"}, "notes_on_the_results": {"notes": ["By Löwdin's projections, Al's p orbital along the axis of Vzz holds 0.44 electrons, and the two across it 0.45 each on average. These counts move charge from anions to cations, so they compare only between sites with like neighbours, and to about 0.03 electron. In our tests an imbalance of under 0.2 electron followed the gradient poorly.", "Where the asymmetry is near 1, Vzz's sign and axis say little.", "The remaining notes are on the crystal's structure and ground state.", "The electrons with a U may settle in several states, and this is the lowest that a search found in this cell."]}, "run_times": {"this_property": ["r²SCAN+U single point with electric field gradients (28 atoms, 150 k-points, spin-polarised): 49 s on 16 vCPUs (AMD EPYC).", "r²SCAN+U single point (28 atoms, 150 k-points, spin-polarised): 50 s on 16 vCPUs (AMD EPYC).", "Together these used 26 vCPU-minutes."]}}